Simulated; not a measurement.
{"formula": "ZrNi9In2", "space_group": "R-3m", "property": "vacancy", "of": {"defect": "Zr vacancy", "charge": 0}, "method": {"name": "r²SCAN supercell, relaxed in a fixed cell", "program": "dft", "known_error": "In 25 pure metals the vacancy's energy was 0.3 eV from the measured one on average and up to 1.1 eV off; no alloy or metallic compound was checked, and of magnetic compounds only two oxides, whose O vacancies were 0.3 and 0.9 eV too high."}, "caution": "The crystal's structure or ground state is in some doubt; see the notes after the results.", "structure": {"cell": {"a": 4.794, "c": 23.424}, "sites": [["Zr", "3a", 0, 0, 0], ["Ni", "3b", 0, 0, 0.5], ["Ni", "6c", 0, 0, 0.334], ["Ni", "18h", 0.1653, 0.8347, 0.2506], ["In", "6c", 0, 0, 0.1393]], "relaxed_in": "r²SCAN", "starting_structure": "a calculated one from the Alexandria database"}, "values": {"formation_energy_with_its_atom_put_in_its_element_eV": null, "element_as": null, "change_of_net_moment_muB": null}, "ground_state": {"method": "r²SCAN", "program": "dft", "energy_above_hull_meV_per_atom": 49, "magnetic_order": "ferromagnetic"}, "notes_on_the_results": {"notes": ["Its energy isn't settled. One Ni lies 6.8 Å away, about as far as the supercell reaches, yet its bond to one In, which is 5.3 Å from the defect, goes from 2.84 to 3.11 Å. So the distortion may be that of the defect and its copies together, and a lone one's may differ. In a supercell of 48 atoms that repeats every 9.6 Å, the calculation gave 3.76 eV for the vacancy, against ω-Zr (space group P6/mmm, lower in r²SCAN than its usual form). The cell's net moment changed by +1.82 μB. A lone vacancy's energy in this crystal may be very different, so nothing here counts as a value. A learned potential (PET-OMat) gave DFT its first guess.", "The remaining notes are on the crystal's structure and ground state.", "DFT often gives a metal weak moments that the real one lacks, so this one's may not be real."]}, "run_times": {"this_property": ["The learned potential PET-OMat, relaxations of a supercell with a vacancy (47 atoms, 1 defect position): 35 s on 16 vCPUs (Intel Xeon).", "r²SCAN relaxation in a fixed cell, 4 runs (3×3×3 k-mesh, spin-polarised): from 54 s (47 atoms, 10 steps) to 6.0 min (47 atoms, 17 steps) on 16 vCPUs, summing to 11 min.", "r²SCAN single point, 3 runs (spin-polarised): from 19 s (12 atoms, 864 k-points) to 5.3 min (47 atoms, 6×6×6 k-mesh) on 16 vCPUs (AMD EPYC), summing to 6.0 min.", "r²SCAN single point (12 atoms, 108 k-points, spin-polarised): 11 s on 4 vCPUs (Intel Xeon).", "Together these used 4.7 vCPU-hours.", "Its runs, timed or not, include those on the perfect crystal, but not any shared ones behind its element's energy."]}}